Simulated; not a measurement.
{"formula": "NiPdAs", "space_group": "P-62m", "property": "electron–phonon coupling and superconductivity", "method": {"name": "Harmonic phonons and their coupling to the electrons by linear response in r²SCAN, without spin–orbit coupling, and then the isotropic Eliashberg equations, with an assumed μ* of 0.13, the conventional value (arXiv:cond-mat/9604124), which we take at the phonons' root mean square energy", "program": "dft", "known_error": "In our tests on 39 superconductors it gave 0.3 to 5.5 times the measured transition temperature, and typically 1.3 times, on 20 its λ was typically 1.5 times the value inferred from experiment, and a few metals that hardly superconduct, or don't, got transitions of up to 12 K."}, "notes": ["The mesh of phonons stands for a supercell 11 Å wide. The electrons' smearing of 0.4 eV, with which the phonons were calculated, can hide a weak charge-density wave. For the sums over the Fermi surface, the phonons and their coupling were interpolated onto a much denser mesh.", "In our test, V and two compounds of Ni got three to five times their measured transitions, and other crystals that are rich in V, Cr or Ni may too.", "Our own script gets the gap at 0 K, which is Δ and not 2Δ, from the isotropic transition by Mitrović's fit, the coherence length from that gap, and the penetration depth from λ and the plasma energy, as means over directions for a crystal without defects.", "The remaining notes are on the crystal's structure and ground state.", "A real form can lie above another if it is made at high pressure or temperature. DFT can also misrank two forms, as r²SCAN puts rutile above anatase, and hcp Co above bcc."], "caution": "Some of these results are doubtful; see the notes after them.", "values": {"electron_phonon_coupling_lambda": 0.51, "lambda_by_the_element_that_moves": {"Ni": 0.12, "Pd": 0.27, "As": 0.12}, "three_lowest_branches_share_of_lambda_percent": 36, "most_strongly_coupled_share_of_the_zone_that_gives_half_of_lambda_percent": 46, "superconducting_temperature_K": 0.84, "superconducting_temperature_at_other_mu_star_K": {"0.10": 1.4, "0.16": 0.44}, "superconducting_temperature_anisotropic_K": 0.94, "superconducting_temperature_by_mcmillans_formula_K": 0.99, "superconducting_temperature_by_allen_and_dynes_formula_K": 1.0, "superconducting_gap_meV": 0.13, "london_penetration_depth_nm": 60, "coherence_length_nm": 400, "sommerfeld_coefficient_with_phonon_enhancement_mJ_per_K2_per_mol_of_formula_units": 6.7, "states_of_both_spins_at_fermi_level_per_eV_per_atom": 0.63, "plasma_energy_eV": 4.0, "root_mean_square_fermi_speed_1e6_m_per_s": 0.37, "coupling_weighted_logarithmic_mean_phonon_energy_meV": 10, "coupling_weighted_root_mean_square_phonon_energy_meV": 14, "lambda_times_mean_square_phonon_energy_meV2": 99, "phonon_energy_below_which_half_of_lambda_lies_meV": 10, "highest_phonon_energy_meV": 33}, "structure": {"cell": {"a": 6.176, "c": 3.753}, "sites": [["Ni", "3f", 0.2492, 0, 0], ["Pd", "3g", 0.5884, 0, 0.5], ["As", "1b", 0, 0, 0.5], ["As", "2c", "1/3", "2/3", 0]], "relaxed_in": "r²SCAN", "starting_structure": "a calculated one from the Materials Project"}, "ground_state": {"method": "r²SCAN", "program": "dft", "energy_above_hull_meV_per_atom": 27, "magnetic_order": "none"}, "notes_on_the_results": {"notes": ["The anisotropic transition temperature is from equations that let the gap vary over the Fermi surface, and follow the density of states away from the Fermi level. At a quarter of that temperature, the middle 90% of the states at the Fermi level have gaps of 0.099 to 0.167 meV, a spread of 50% of their mean. With a transition under 1 K, that spread is unsure, and isn't among the values.", "With an eighth of the points on the mesh for the Fermi surface, λ comes out 1% lower, and the transition within 0.1 K. The full mesh's density of states is within 3% of the converged one. The phonons' own mesh wasn't refined. At q = (0, 0, 0.5) and q = (0.5, 0, 0.5) in the reciprocal axes of the cell that is given, where a distortion would double the primitive cell, the phonons are merely interpolated, so an instability there could be missed.", "The remaining notes are on the crystal's structure and ground state.", "The crystal lies 27 meV per atom above another structure of this formula, one built by analogy with a form of NiPdTe, in space group Pnma."]}, "run_times": {"this_property": ["r²SCAN single point, 2 runs (9 atoms): 6 s (96 k-points) and 14 s (832 k-points) on 4 vCPUs (AMD EPYC).", "r²SCAN relaxation (9 atoms, 360 k-points, 2 steps): 11 s on 4 vCPUs (AMD EPYC).", "r²SCAN DFPT electron–phonon coupling with its ground state, Boltzmann resistivity and Eliashberg equations (9 atoms, 324 k-points, 12-point q-mesh, 6,144-point fine k- and q-mesh): 25 min on 60 vCPUs (AMD EPYC).", "Together these used 25 vCPU-hours."]}}